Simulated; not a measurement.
{"formula": "MgSe2O5", "space_group": "Pbcn", "property": "point defect", "of": {"defect": "Pm on Mg's site"}, "method": {"name": "r²SCAN supercell at one k-point, searched from several starting structures in PBEsol, corrected for its size, and set against HSE06's band edges, with the 4f electrons of Pm held in the core, as many as Pm³⁺ has", "program": "VASP 6.6.1, with our DFT code for the band edges and the permittivity, and pydefect 0.10.1 for the correction", "known_error": "This sort of defect wasn't checked systematically, but donors' levels deeper than 0.1 eV were 0.4 eV from measured ones on average, and anion vacancies' 0.6 eV; any level at which the 4f shell of Pm gains or loses an electron is missing, and so is any charge that needs one; formation energies were 0.5 eV off for Schottky and Frenkel pairs, nearly all in halides, and a like calculation of neutral oxygen vacancies was 0.8 eV off."}, "notes": ["Charges from +1 to −1 were calculated, in a supercell of 128 atoms whose images lie 12.4 Å apart. There, at one mean-value k-point, away from Γ, VASP relaxed twelve defect structures with PBEsol, and then, with r²SCAN, the best at each charge that the defect held. A relaxation stops, often at its first step in the second functional, once it is predicted to gain under 4 meV more in the first or 8 meV in the second, and that gain is counted. One that runs out of steps may have up to 50 meV left. The size correction (after Kumagai and Oba) uses a static permittivity of 6.8 to 11.4 by axis.", "The 4f electrons of Pm are held in the core, so any band edge, level or trapping that they would bring is left out.", "This Pm has its usual valence at a charge of +1, so at −1 the last electrons may be trapped on the host's atoms beside it. Only the nearest neighbours are listed, so longer bonds may be left out. HSE06 often makes so wide a gap too narrow, by a few tenths of an eV or, in the widest, by over 2 eV, so levels may lie further from one edge or both than is given, and one just inside the true gap may be missed. The edges' error also passes into the formation energies of charged states, and of those with a shallow or localised carrier.", "The remaining notes are on the crystal's structure and ground state.", "The gap in r²SCAN is typically 20 to 30% too narrow, by our tests."], "structure": {"cell": {"a": 6.825, "b": 10.39, "c": 6.044}, "sites": [["Mg", "4c", 0, 0.0601, 0.25], ["Se", "8d", 0.1329, 0.3456, 0.0304], ["O", "4c", 0, 0.4315, 0.25], ["O", "8d", 0.1576, 0.0679, 0.5477], ["O", "8d", 0.1912, 0.2086, 0.1572]], "relaxed_in": "r²SCAN", "starting_structure": "a calculated one from the Materials Project"}, "values": {"host_band_gap_eV": 4.4, "stable_charges": [1, -1], "further_charges_may_be_stable": true, "transition_levels": [{"charges": "+1/-1", "above_valence_band_eV": 2.96, "below_conduction_band_eV": 1.43}], "formation_energy_with_fermi_level_at_valence_band_top_eV": {"+1": -0.48, "0": 2.53, "-1": 5.45}, "formation_energy_with_fermi_level_in_mid_gap_eV": 1.72, "growth_for_these_energies": {"favours_the_defect": "most", "chemical_potentials_from_elements_at_0_K_eV": {"Pm": -9.16, "Mg": -5.82}, "in_equilibrium_with": ["O₂ gas at 1000 K and 1 bar", "elemental Se", "solid Pm₂(SeO₃)₃ (structure by analogy)"]}, "capture_of_a_carrier": {"charge_before": -1, "captures": "hole", "zero_phonon_line_eV": 2.91, "relaxation_energy_eV": 1.57, "mean_phonon_energy_meV": 43, "huang_rhys_factor": null, "classical_barrier_to_nonradiative_capture_eV": 0.29, "emission_peak_if_radiative_eV": 1.34, "emission_width_at_300_K_eV": 0.74}}, "ground_state": {"method": "r²SCAN", "program": "our DFT code", "energy_above_hull_meV_per_atom": 0, "magnetic_order": "none"}, "notes_on_the_results": {"notes": ["Aligned by the mean electrostatic potential, HSE06's valence-band top lies 0.53 eV below r²SCAN's, and its conduction-band bottom 0.37 eV above r²SCAN's, whose gap is 3.50 eV with the supercell's settings. Unless it is said below, a deep level stays put while those edges move, so its depth changes by that edge's shift.", "The level (+1/−1) takes more than one electron at once, but there the charge 0 lies 0.05 eV higher, so near that a negative U isn't shown.", "At a charge of +1, it has 6 O at 2.28 to 2.35 Å, where Mg had 6 O at 2.10 Å. At a charge of −1, it has 6 O at 2.24 to 2.47 Å, where Mg had 6 O at 2.10 Å, and lies 0.4 Å off the site, and one O atom has moved 1.0 Å away from the defect's site.", "At a charge of −1 the defect can capture a hole from the valence-band top, which frees 2.91 eV. The atoms then move, by 14.8 amu^½ Å in mass-weighted distance, and give 1.57 eV to phonons, so the emission peaks at 1.34 eV. Of that relaxation, 0.23 eV is the correction for the cell's size, mostly for the ions' polarisation beyond it. The motion and its forces are only those within the cell. By the forces that set off that motion, the phonons' mean energy is 43 meV, and so the Huang–Rhys factor is 37. That makes the band 0.61 eV wide at half its height in the cold, and 0.74 eV at 300 K. The two states' parabolas cross 0.29 eV up, which is the classical barrier to capture without light. Any error in HSE06's gap passes into these energies. This capture is at the level (0/−1), 2.91 eV above the valence-band top and 1.48 eV below the conduction-band bottom. That isn't among the levels above, since the state at a charge of 0 misses being stable by 0.05 eV where it comes nearest. In that state, with one unpaired electron and 58% of the atoms' spin on one Se, it has 6 O at 2.25 to 2.48 Å, where Mg had 6 O at 2.10 Å, and lies 0.4 Å off the site. Stiff modes rule the phonons' mean energy, and far softer ones the atoms' motion, so that Huang–Rhys factor can't be trusted. This isn't the light of a transition within Pm's own d or f shells, which wasn't calculated. In our tests in GaN, this method's emission peaks were 0.15 to 0.9 eV too low.", "O₂ is taken as no richer than at 1000 K and 1 bar, and all else is at 0 K. With the Fermi level less than 0.48 eV above the valence-band top its energy is below zero, so it would form until it had pushed the Fermi level back."]}, "run_times": {"this_property": ["Our DFT code, r²SCAN single point (32 atoms, 24 k-points): 16 s on 4 vCPUs (AMD EPYC).", "Our DFT code, HSE06 single point with band energies (32 atoms, 18 k-points, bands at 1 k-point): 92 s on 16 vCPUs (AMD EPYC).", "Our DFT code, r²SCAN single point with band energies (32 atoms, 75 k-points, bands at 4 k-points): 11 s on 16 vCPUs (AMD EPYC).", "Our DFT code, r²SCAN DFPT Γ-point phonons, permittivity and Born charges with their ground state (32 atoms, 24 k-points, further k-points of its own for the field's response): 2.1 min on 16 vCPUs (AMD EPYC).", "pydefect, finite-size charge corrections, 12 runs: 2 to 3 s each on 4 vCPUs (AMD EPYC), summing to 34 s.", "Its runs, timed or not, include those on the perfect crystal, and any on an element, but not those behind its hull of competing phases."]}}